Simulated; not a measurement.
{"formula": "GaAlAs2", "space_group": "R3m", "property": "elastic stiffness", "method": {"name": "r²SCAN, from the stresses under strains of about 1% with the atoms relaxed, at 0 K", "program": "dft", "known_error": "In our tests of r²SCAN on semiconductors and insulators without moments, the bulk modulus was typically 6% from the measured one (167 crystals), and the shear modulus 4%, mostly too high (57)."}, "notes": ["The constants are the independent ones, in Voigt's notation, with x along a and y in the plane of a and b.", "The first three moduli are a polycrystal's, as Hill's means of Reuss's and Voigt's bounds, and they give the sound speeds and the Debye temperature. The hydrostatic bulk modulus is a single crystal's, in the limit of zero pressure. The minimum conductivity is Cahill's estimate of what vibrations alone would carry in the same solid fully disordered, at high temperature, and isn't the crystal's.", "An elastically stable crystal can still have unstable vibrations.", "The remaining notes are on the crystal's structure and ground state.", "The gap in r²SCAN is typically 20 to 30% too narrow, by our tests."], "structure": {"cell": {"a": 4.012, "c": 19.652}, "sites": [["Ga", "3a", 0, 0, 0], ["Al", "3a", 0, 0, 0.4995], ["As", "3a", 0, 0, 0.125], ["As", "3a", 0, 0, 0.6247]], "relaxed_in": "r²SCAN", "starting_structure": "a calculated one from the Materials Project"}, "values": {"bulk_modulus_GPa": 74.2, "shear_modulus_GPa": 46.2, "young_modulus_GPa": 115, "poisson_ratio": 0.24, "elastically_stable": true, "elastic_constants_GPa": {"C11": 144, "C12": 43.9, "C13": 34.6, "C33": 153, "C44": 40.8, "C14": -12.6}, "density_g_per_cm3": 4.48, "hydrostatic_bulk_modulus_GPa": 74.2, "bulk_modulus_bounds_GPa": [74.2, 74.2], "shear_modulus_bounds_GPa": [44.1, 48.3], "universal_anisotropy_index": 0.47, "bulk_over_shear_modulus": 1.61, "young_moduli_along_x_y_z_GPa": [121, 121, 140], "linear_compressibilities_along_x_y_z_per_TPa": [4.48, 4.48, 4.51], "longitudinal_sound_speed_km_per_s": 5.5, "transverse_sound_speed_km_per_s": 3.21, "mean_sound_speed_km_per_s": 3.56, "debye_temperature_K": 374, "minimum_lattice_thermal_conductivity_W_per_m_K": 0.82}, "ground_state": {"method": "r²SCAN", "program": "dft", "energy_above_hull_meV_per_atom": 3, "magnetic_order": "none"}, "run_times": {"this_property": ["r²SCAN relaxation in a fixed cell for the elastic constants, 4 runs (4 atoms, 196 k-points, 4 steps): 11 to 15 s each on 4 vCPUs (AMD EPYC 9R45), summing to 51 s."]}}